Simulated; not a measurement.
{"title": "COF₂ breaking its C–F bond, on bare bixbyite Y₂O₃(111)", "sort": "an etchant's dissociation", "process": "chemical etching, by neutral molecules or atoms in a vacuum, with no ions, light or solvent", "equation": "the surface + COF₂(g) → COF (on 1 O and 1 Y) + F (on 3 Y)", "notation": "A star marks an atom that is bound to the rest of the solid, a dot a dangling bond, and (g) one molecule or atom in the gas.", "surface": "bare bixbyite Y₂O₃(111).", "molecules": ["COF₂, carbonyl fluoride"], "series": [{"series": "A molecule breaks one of its bonds on a bare surface (the surface: bare bixbyite Y₂O₃(111))", "what_changes": "the etchant", "here": "COF₂"}, {"series": "A molecule breaks one of its bonds on a bare surface (the etchant: COF₂)", "what_changes": "the surface and its site", "here": "bare bixbyite Y₂O₃(111)"}], "method": {"slab": "The slab was cut from the bulk crystal, with 3 trilayers, of which the lowest is held. Its back is bare and relaxed. For this record DFT relaxed all but the 40 held atoms of the slab's 120 (Y₄₈O₇₂), in a periodic cell of 14.97 by 14.97 Å at 120° (1.94 nm²) that is 25 Å high. The cell's sides and the held atoms' places were set beforehand, with our DFT code, another plane-wave PAW code.", "dft": "Plane-wave PAW DFT in VASP 6.6.1, with a cutoff of 500 eV, the Γ point alone, Gaussian smearing of 0.01 eV and a dipole correction. Each gas is one molecule in a box, at the same cutoff. The PAW datasets are VASP's C_GW_new, F_GW_new, O_GW_new and Y_sv, whose projectors are applied in real space on slabs. Structures were converged on r²SCAN+rVV10's own forces, to 0.03 eV/Å unless a doubt says otherwise, by our optimiser, in which a learned potential only chooses the next point. Each energy is then a single point from a fresh start, with its total moment held at a whole number. Where a closed shell on a slab had orbitals that polarise easily, or a narrow gap, a start with opposed moments was tried too, and a triplet if that won, if the gap was narrow or, in r²SCAN+rVV10, if one atom had filled and empty levels close together. A molecule with a small gap was tried at other total moments. Other methods began from r²SCAN+rVV10's moments, and on a slab kept an open shell's total. The lowest state is given, and that search can miss a lower one. The values in HSE06-D3(BJ), rev-vdW-DF2 and RPBE are such single points on r²SCAN+rVV10's structures, and not those methods' own minima or saddles. RPBE has no dispersion term, so can put a state that dispersion binds, as it does a large adsorbed molecule, far too high. Short launches in RPBE start each run, seed its spins, and print the charges of r²SCAN+rVV10's orbitals, which they then hold still. Their energies and forces, of which VASP can warn, aren't used. HSE06's exact exchange is on VASP's coarser grid (PRECFOCK = Fast), which by an estimate puts about 1% of such cases off by 0.02 to 0.05 eV, or over 10% of a small value.", "search": "Paths were searched with the potential PET-MAD (PET-MAD-S 1.6, learned from r²SCAN without spin), with D3(BJ) added. From 9 choices of reacting atoms it relaxed 112 poses with the bonds half made, tried to climb from 19 of them to saddles, and drove the bonds from 10 other starts, and found 13 paths, repeats included. One of the lowest paths was then tried in DFT. A lower path, or another reaction altogether, may exist. Any barrier between the gas and the path's start wasn't searched for in DFT. Beside those counts, a second search from 40 new starts, with another learned potential, offered DFT two further paths. The lowest product was sought from poses of the whole gas, and then by 182 relaxations in another learned potential, with the fragments set down at random sites or as in like cases' products. DFT relaxed 4 of the forms that those searches gave. The times that are listed leave out those searches' runs on the potentials.", "zero_point_terms": "They are harmonic, from the vibrations of 12 atoms at and around the reacting bonds, with all the others held. DFT's are from central differences of 0.03 Å, which soften the turning of an X–H, so that a free H₂'s or HF's reads up to about 200i cm⁻¹. "}, "known_errors": ["This sort of step hasn't been checked against measurements. Where 17 saddles from the same search were set against experiments, mostly for small molecules on silicon and metals, r²SCAN+rVV10's energy from the gas was off by 0.38 eV on average (70% of their mean size), and too low in 16. These checks, and any counts of repeated searches, are from calculations in our DFT code, another code. The quickest 26 of 28 steps that were searched afresh in both codes had the same sort of outcome, though in one a search found only a part of the path. Their r²SCAN+rVV10 barriers and other energies differed by a mean 0.018 eV (under 2%), and by at most 0.05 eV but for two reaction energies (0.13 and 0.28 eV), whose searches probably found different products. The other 2 weren't compared.", "In a random 44 steps with a whole barrier, a harder search from another seed moved that by a mean 0.04 eV (3%), and lowered no highest saddle by over 0.05 eV, but in two it found only a barrier 0.3 or 0.5 eV (5 or 48%) higher. Of eight with a partial or stray path, it lowered one by 1.05 eV (75% of those barriers' mean). Of 11 with no barrier, it gave a saddle in one. ", "Energies are electronic ones, extrapolated to no smearing, with no zero-point, thermal or entropy terms and no spin–orbit coupling. They hold for this slab and coverage, and the slab's size wasn't varied for this case."], "reacting_bonds": {"mechanism_searched": "One C–F bond parts. The halves were drawn towards open atoms of the surface, but are free to end anywhere, or to part further.", "site_and_mechanism": "with F drawn to Y and C to O", "bonds_to_break": ["F123–C121"], "pairs_that_the_search_drew_together": ["Y99–F123", "O113–C121"]}, "outcome": "No barrier was found along this path. DFT followed it downhill to the reacted state. It starts 0.29 eV below the reactants apart, with the gas's nearest atom 3.4 Å from one of the surface's. The lowest product found with no other bond of the gas parted, no halogen in an anion's site and no new bond between anions is another form of COF (on 1 O and 1 Y) + F (on 3 Y). DFT also met a lower product, in which F123 has taken O119's site, for a reaction energy of -4.59 eV in r²SCAN+rVV10.", "values": [{"quantity": "barrier from the path's start to its end", "definition": "No saddle was found, in r²SCAN+rVV10. The other methods didn't test that.", "eV": {"r²SCAN+rVV10": 0.0}}, {"quantity": "reaction energy", "definition": "The energy of the path's end less that of the reactants apart. It's negative where the step releases energy. The product is the minimum in which this path ends, and may not be the lowest.", "eV": {"r²SCAN+rVV10": -3.75, "HSE06-D3(BJ)": -3.63, "rev-vdW-DF2": -3.5, "RPBE": -2.97}, "agreement": "The slab's 3 methods with dispersion agree on the sign, and span 0.25 eV, or 7% of r²SCAN+rVV10's value. RPBE, without dispersion, has the same sign as r²SCAN+rVV10.", "zero_point_term_to_add_eV": {"r²SCAN+rVV10": 0.03}}, {"quantity": "reaction energy to the lowest product found", "definition": "The energy of the same bond's splitting, to the lowest product of a separate search over sites and conformers, which a learned potential proposed and DFT relaxed. No path to that product was calculated. This case's series take this value. In it C121 is bonded to O122, O118, F124 and Y103; F123 is bonded to Y102, Y105 and Y94.", "eV": {"r²SCAN+rVV10": -4.11, "HSE06-D3(BJ)": -4.01, "rev-vdW-DF2": -3.81, "RPBE": -3.19}, "agreement": "The slab's 3 methods with dispersion agree on the sign, and span 0.30 eV, or 7% of r²SCAN+rVV10's value. RPBE, without dispersion, has the same sign as r²SCAN+rVV10."}], "notes": ["DFT's first path had no barrier, and ended on the surface, before anything left, at -3.75 eV from the reactants apart in r²SCAN+rVV10. It then tried the proposed paths whose products the potential put lower. That gave a path whose saddles and end reach -2.11 eV, and whose end, which may be no minimum or may have reacted further, lies at -3.64 eV. It was less sound or not clearly better, so this record gives the first. The first's end lies at -3.75 eV."], "states": {"about": "All of these are r²SCAN+rVV10's, unless a key names another method. An atom's number is its place in the cell, and a bonded neighbour is any atom within about 1.3 times the sum of the covalent radii, which at a saddle can be a mere contact. Energies count from the surface before the step, with any arriving gas far away. Stiff vibrations are the harmonic ones above 1300 cm⁻¹, of the atoms around the reacting bonds alone. A slab's gap and edges are those of the whole thin slab at its k-points, surface states and underside included, so they aren't the material's own. Where a molecule has no bound empty level, its LUMO is a state of its box. The dipole is the whole cell's, and is positive where its positive end is on top. Bader's charges are from VASP's smooth valence density, in basins that critic2 found, and in tests lay up to 0.23 e from those of our DFT code (about 6% of Si's, and 10% of H's). ", "in_order": [{"state": "the surface before the step", "is": "a minimum", "bonded_neighbours_Å": {"Y99": "O113 2.17, O77 2.19, O109 2.23, O88 2.27, O90 2.36", "O113": "Y99 2.17, Y96 2.19, Y93 2.20"}, "bader_charges_e": {"Y99": 2.19, "O113": -1.45}, "gap_eV": {"r²SCAN+rVV10": 3.49, "HSE06-D3(BJ)": 4.36}, "band_edges_from_the_vacuum_eV": {"r²SCAN+rVV10": {"highest_filled": -5.72, "lowest_empty": -2.22}, "HSE06-D3(BJ)": {"highest_filled": -6.38, "lowest_empty": -2.01}}, "dipole_e_Å": -0.02}, {"state": "the arriving gas", "is": "a molecule of COF₂", "lengths_Å": {"F123–C121": 1.32}, "stiff_vibrations_per_cm": [1967], "bonded_neighbours_Å": {"C121": "O122 1.17, F123 1.32, F124 1.32", "F123": "C121 1.32"}, "bader_charges_e": {"C121": 2.46, "F123": -0.65}, "homo_lumo_gap_eV": {"r²SCAN+rVV10": 7.49, "HSE06-D3(BJ)": 9.05}}, {"state": "the path's start", "is": "no minimum, but the point from which DFT's free relaxation began, as the potential's search placed it", "energy_eV": -0.29, "lengths_Å": {"F123–C121": 1.32, "Y99–F123": 3.89, "O113–C121": 3.41}}, {"state": "the path's end", "is": "a minimum", "energy_eV": -3.75, "lengths_Å": {"F123–C121": 4.15, "Y99–F123": 2.3, "O113–C121": 1.27}, "stiff_vibrations_per_cm": [1369, 1703], "bonded_neighbours_Å": {"Y99": "O88 2.14, O109 2.24, O77 2.25, O90 2.33, O113 2.57, F123 2.30", "O113": "C121 1.27, Y93 2.54, Y99 2.57, Y96 2.62", "C121": "O122 1.23, O113 1.27, F124 1.33, Y96 2.84", "F123": "Y99 2.30, Y103 2.45, Y97 2.72"}, "bader_charges_e": {"Y99": 2.22, "O113": -1.34, "C121": 2.39, "F123": -0.85, "sum over the atoms from the gas": -0.38}, "gap_eV": {"r²SCAN+rVV10": 3.55, "HSE06-D3(BJ)": 4.4}, "dipole_e_Å": -0.33, "other_bonds_since_the_reactants": "Y96–C121, Y96–O122, Y97–F123 and Y103–F123 formed"}]}, "structures": {"about": "Positions in Å of the reacting groups and the atoms that hold them, with the vacuum along +z. The minima and saddles are r²SCAN+rVV10's. The slab is periodic in its plane, so two bonded atoms may be printed a cell apart.", "the path's start": "O77 7.14 0.07 10.83; O88 9.46 0.75 12.41; O90 7.79 -2.22 12.67; Y93 3.50 -0.15 13.01; Y96 5.61 -2.88 12.80; Y97 9.66 -3.43 12.79; Y99 7.38 0.08 13.01; Y103 11.57 0.19 13.15; O109 7.29 2.23 13.61; O113 5.50 -0.83 13.63; C121 5.61 -0.93 17.04; O122 5.40 -2.08 16.90; F123 6.76 -0.32 16.83; F124 4.75 -0.03 17.46", "the path's end": "O77 7.16 0.07 10.91; O88 9.55 0.86 12.26; O90 7.64 -2.25 12.62; Y93 3.40 -0.10 12.92; Y96 5.60 -3.04 12.78; Y97 9.66 -3.29 12.90; Y99 7.76 0.03 13.08; Y103 11.45 0.11 13.32; O109 7.35 2.16 13.59; O113 5.54 -0.78 14.09; C121 5.45 -1.49 15.15; O122 5.33 -2.71 15.20; F123 9.47 -0.95 14.28; F124 5.52 -0.81 16.29"}, "run_times": ["search for the step's paths with the learned potential PET-MAD and D3(BJ) (124 atoms): 2,529 s on 16 vCPUs (AMD EPYC).", "starts for a second search with the learned potential PET-MAD and D3(BJ) (124 atoms): 522 s on 8 vCPUs (AMD EPYC).", "searches for saddles and their ends with a learned potential, and not DFT (124 atoms): 44 s on one shared H100.", "single points on a second search's paths with the learned potential PET-MAD and D3(BJ) (124 atoms): 77 s on 4 vCPUs (Intel Xeon).", "r²SCAN+rVV10 relaxation in VASP, with the learned potential PET-MAD choosing the steps, 9 runs (120 to 124 atoms): 626 to 1,459 s each on 32 vCPUs (AMD EPYC, Intel Xeon).", "r²SCAN+rVV10 single point in VASP, after a rough start in RPBE, 15 runs (120 to 124 atoms): 408 to 1,354 s each on 32 vCPUs (AMD EPYC, Intel Xeon).", "r²SCAN+rVV10 relaxation of a molecule in VASP, with the learned potential PET-MAD choosing the steps (4 atoms): 619 s on 8 vCPUs (AMD EPYC).", "r²SCAN+rVV10 single point of a molecule in VASP, after a rough start in RPBE (4 atoms): 80 s on 8 vCPUs (AMD EPYC).", "r²SCAN+rVV10 search for saddles and their ends in VASP, with the learned potential PET-MAD choosing the steps, 2 runs (124 atoms): 6,181 to 12,707 s each on 32 vCPUs (AMD EPYC, Intel Xeon).", "rev-vdW-DF2 single point in VASP, after a rough start in RPBE, 8 runs (120 to 124 atoms): 494 to 1,518 s each on 16 vCPUs (AMD EPYC, Intel Xeon).", "RPBE single point in VASP, after a rough start in RPBE, 8 runs (120 to 124 atoms): 385 to 612 s each on 16 vCPUs (AMD EPYC, Intel Xeon).", "HSE06-D3(BJ) single point in VASP, after a rough start in RPBE, 8 runs (120 to 124 atoms): 1,608 to 2,350 s each on 32 vCPUs (AMD EPYC, Intel Xeon).", "rev-vdW-DF2 single point of a molecule in VASP, after a rough start in RPBE (4 atoms): 43 s on 8 vCPUs (AMD EPYC).", "RPBE single point of a molecule in VASP, after a rough start in RPBE (4 atoms): 26 s on 8 vCPUs (AMD EPYC).", "HSE06-D3(BJ) single point of a molecule in VASP, after a rough start in RPBE (4 atoms): 36 s on 8 vCPUs (AMD EPYC).", "r²SCAN+rVV10 force constants by finite differences in VASP, 6 runs (120 to 124 atoms): 9,168 to 23,690 s each on 32 vCPUs (AMD EPYC, Intel Xeon).", "r²SCAN+rVV10 force constants by finite differences in VASP (4 atoms): 555 s on 8 vCPUs (AMD EPYC).", "r²SCAN+rVV10 relaxation in VASP, with the learned potential PET-MAD choosing the steps (120 atoms): 1,203 s on 16 vCPUs (AMD EPYC)."]}